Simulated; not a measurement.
{"formula": "Zr4Fe2Ga5", "space_group": "P2/m", "property": "electric field gradients and quadrupole couplings", "method": {"name": "r²SCAN", "program": "dft", "known_error": "In our tests on 74 crystals, none a known magnet or with a U, 83 quadrupole couplings lay typically 10% from the measured ones, but small ones can be far off, and in four salts with nearly degenerate d orbitals Fe's Mössbauer splittings were mostly 1.6 to 3 times too large."}, "notes": ["The gradients are for atoms at rest. Vzz is the tensor's principal value of largest size. A coupling is the size of eQVzz/h, for the isotope's tabulated quadrupole moment Q (Stone, IAEA, INDC(NDS)-0833, 2021). A site's number counts its element's sites in the structure's order.", "The gradients are those of the magnetic state, whose order, uneven filling of the orbitals or slight distortion can give a site a gradient or an asymmetry that the structure's symmetry forbids. Where it makes a site's atoms differ, the largest is given. An NQR line leaves out the hyperfine field of that order, which would split it.", "The remaining notes are on the crystal's structure and ground state.", "r²SCAN puts the magnetic metals Cr, Fe and Co too low in energy beside many of their compounds, so one that has been made can seem unstable, most of all where that element is among its competing phases.", "r²SCAN can give a metal moments that are too large, or that the real one lacks, and can choose the wrong order."], "caution": "Some of these results are doubtful; see the notes after them.", "values": {"sites": {"Zr1": {"Vzz_1e21_V_per_m2": 5.74, "asymmetry": 0.04, "isotope": "91Zr", "quadrupole_coupling_size_MHz": 24.4, "highest_NQR_line_MHz": 7.32}, "Zr2": {"Vzz_1e21_V_per_m2": -2.8, "asymmetry": 0.59, "isotope": "91Zr", "quadrupole_coupling_size_MHz": 11.9, "highest_NQR_line_MHz": 3.37}, "Fe": {"Vzz_1e21_V_per_m2": 5.16, "asymmetry": 0.37}, "Ga1": {"Vzz_1e21_V_per_m2": -9.32, "asymmetry": 0.01, "Vzz_axis": "at 53° to its shortest bond (to Ga)", "isotope": "69Ga", "quadrupole_coupling_size_MHz": 38.5, "highest_NQR_line_MHz": 19.3}, "Ga2": {"Vzz_1e21_V_per_m2": -6.41, "asymmetry": 0.38, "Vzz_axis": "at 23° to its shortest bond (to Fe)", "isotope": "69Ga", "quadrupole_coupling_size_MHz": 26.5, "highest_NQR_line_MHz": 13.6}, "Ga3": {"Vzz_1e21_V_per_m2": -5.57, "asymmetry": 0.42, "Vzz_axis": "at 22° to its shortest bond (to Fe)", "isotope": "69Ga", "quadrupole_coupling_size_MHz": 23.0, "highest_NQR_line_MHz": 11.9}}}, "structure": {"cell": {"a": 6.879, "b": 3.263, "c": 8.652, "beta": 95.02}, "sites": [["Zr", "2m", 0.2496, 0, 0.5568], ["Zr", "2m", 0.3299, 0, 0.1313], ["Fe", "2n", 0.4354, 0.5, 0.3727], ["Ga", "1b", 0, 0.5, 0], ["Ga", "2n", 0.057, 0.5, 0.3057], ["Ga", "2n", 0.3206, 0.5, 0.8434]], "relaxed_in": "r²SCAN", "starting_structure": "a calculated one from the Open Quantum Materials Database"}, "ground_state": {"method": "r²SCAN", "program": "dft", "energy_above_hull_meV_per_atom": 175, "magnetic_order": "ferromagnetic", "kind_of_order_is_decided_in_this_method": false}, "notes_on_the_results": {"notes": ["By Löwdin's projections, Ga1's p orbital along the axis of Vzz holds 0.88 electrons, and the two across it 0.68 each on average; Ga2's p orbital along the axis of Vzz holds 0.89 electrons, and the two across it 0.74 each on average; Ga3's p orbital along the axis of Vzz holds 0.88 electrons, and the two across it 0.74 each on average. These counts move charge from anions to cations, so they compare only between sites with like neighbours, and to about 0.03 electron. In our tests such counts followed large changes of a gradient, but not always those of about 10%.", "At Zr1, Zr2 and Fe, a coarser mesh of k-points may change the gradient by up to a quarter, or by 0.04 × 10²¹ V/m² where it is small.", "The remaining notes are on the crystal's structure and ground state.", "The magnetic order is undecided, since the lowest states are too close to rank with confidence."]}, "run_times": {"this_property": ["r²SCAN single point with electric field gradients, 2 runs (11 atoms, spin-polarised): 89 s (448 k-points) and 2.6 min (960 k-points) on 16 vCPUs (Intel Xeon).", "r²SCAN single point (11 atoms, 448 k-points, spin-polarised): 1.8 min on 16 vCPUs (Intel Xeon).", "Together these used 94 vCPU-minutes."]}}